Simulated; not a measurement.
{"formula": "WOTe7Cl5", "space_group": "Pcca", "property": "Bader charges", "method": {"name": "r²SCAN+rVV10, with Bader's analysis of the density", "program": "our DFT code", "known_error": "In our tests on over 100 crystals, our DFT code's and VASP's mean charges of an element differed by 0.01 e in the median, and by about 0.3 e at most, in perchlorates, where our DFT code's match a calculation with all the electrons."}, "notes": ["Sites are numbered by element in the order of the structure's list, and are given only where an element's atoms differ by 0.05 e or more.", "A Bader charge is not an oxidation state: in a salt it's usually smaller, and in an alloy it also counts how the atoms share the space.", "Our own script averages the atoms' charges, and gives any maximum of the density on a bond between two like atoms of a non-metal or metalloid to those atoms.", "The values leave out spin–orbit coupling.", "The remaining notes are on the crystal's structure and ground state.", "r²SCAN+rVV10 can choose the wrong magnetic order, or give one to a crystal that really has none."], "caution": "The crystal's structure or ground state is in some doubt; see the notes after the results.", "structure": {"cell": {"a": 26.141, "b": 8.204, "c": 7.702}, "sites": [["W", "4d", 0.25, 0, 0.2124], ["O", "4d", 0.25, 0, 0.4863], ["Te", "4b", 0, 0.5, 0], ["Te", "8f", 0.0689, 0.2202, 0.0431], ["Te", "8f", 0.088, 0.2838, 0.4099], ["Te", "8f", 0.1406, 0.4254, 0.889], ["Cl", "4c", 0, 0.9733, 0.25], ["Cl", "8f", 0.1619, 0.0501, 0.7469], ["Cl", "8f", 0.2346, 0.2809, 0.2481]], "relaxed_in": "r²SCAN+rVV10", "starting_structure": "a calculated one from the Materials Project"}, "values": {"mean_charges_e": {"W": 2.5, "O": -1.02, "Te": 0.21, "Cl": -0.59}, "charges_of_unlike_sites_e": {"Te1": 0.19, "Te2": 0.31, "Te3": 0.16, "Te4": 0.17, "Cl1": -0.66, "Cl2": -0.58, "Cl3": -0.56}, "mean_basin_volumes_Å3": {"W": 11.2, "O": 13.8, "Te": 33.9, "Cl": 30.0}}, "ground_state": {"method": "r²SCAN+rVV10", "program": "our DFT code", "energy_above_hull_meV_per_atom": 8, "magnetic_order": "antiferromagnetic"}, "notes_on_the_results": {"notes": ["The remaining notes are on the crystal's structure and ground state.", "Where a spin is spread over several atoms, as here, the gap in r²SCAN+rVV10 was typically about half of HSE06's in our tests."]}, "run_times": {"this_property": ["Our DFT code, r²SCAN+rVV10 single point with Bader charges (56 atoms, 32 k-points, spin-polarised): 21 min on 16 vCPUs (Intel Xeon)."]}}